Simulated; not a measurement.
{"formula": "Ca3Al2As4", "space_group": "Pnnm", "property": "band gap", "method": {"name": "HSE06, without phonons or spin–orbit coupling, but for the values that name the coupling", "program": "dft", "known_error": "In our tests on 150 semiconductors to which it gave 1 to 4 eV, HSE06 missed the measured gap by 0.3 eV on average, and was up to about 1 eV too narrow in ionic ones."}, "notes": ["In our tests on 16 gaps under 4 eV, HSE06 with the coupling was 0.2 eV narrower than measured on average, and it can be 1 eV narrower in an ionic crystal."], "values": {"band_gap_eV": 1.46, "gap_type": "direct", "valence_top_at": "Γ", "conduction_bottom_at": "Γ", "least_direct_gap_eV": 1.46, "band_gap_with_spin_orbit_eV": 1.39}, "structure": {"cell": {"a": 6.719, "b": 15.662, "c": 4.123}, "sites": [["Ca", "2a", 0, 0, 0], ["Ca", "4g", 0.2898, 0.1995, 0], ["Al", "4g", 0.1247, 0.4177, 0], ["As", "4g", 0.2387, 0.5679, 0], ["As", "4g", 0.2556, 0.8376, 0]], "relaxed_in": "r²SCAN", "starting_structure": "a calculated one from the Alexandria database"}, "ground_state": {"method": "r²SCAN", "program": "dft", "energy_above_hull_meV_per_atom": 0, "band_gap_eV": 1.18, "magnetic_order": "none"}, "notes_on_the_results": {"notes": ["The gap with spin–orbit coupling is HSE06's, less the 0.07 eV that the coupling takes from the gap in r²SCAN on this structure."]}, "run_times": {"this_property": ["HSE06 single point with band energies (18 atoms, 32 k-points, bands at 2 k-points): 21 s on 32 vCPUs (AMD EPYC).", "r²SCAN+SOC single point with band energies (18 atoms, 24 k-points, with a search for the band edges over many further k-points): 19 s on 16 vCPUs (AMD EPYC).", "Together these used 16 vCPU-minutes.", "Of these, the runs added for a study of the band edges with spin–orbit coupling (methods run: r²SCAN+SOC) used 5.1 vCPU-minutes.", "A calculation may also rest on runs that weren't added for it."]}}